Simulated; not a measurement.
{"formula": "Ni3V2Se8", "space_group": "Pbam", "property": "spin–orbit splittings at the band edges", "method": {"name": "r²SCAN with spin–orbit coupling", "program": "dft", "known_error": "In our tests on 11 semiconductors with no atom heavier than tellurium, r²SCAN's split-off energies were typically 5% under the measured ones (in Carrier and Wei, arXiv:cond-mat/0403409), while its gaps are usually too narrow, and its spin splittings have had only one test against measurement (Sakano et al., arXiv:1205.3005)."}, "notes": ["The bands, and so the gap, were made self-consistent with spin–orbit coupling, with no atom moved.", "The crystal has an inversion, which with time reversal keeps every level twofold, so no band's spins are split.", "Coordinates of k are in the reciprocal axes of the conventional cell."], "caution": "The crystal's structure or ground state is in some doubt; see the notes after the results.", "structure": {"cell": {"a": 10.497, "b": 14.609, "c": 3.408}, "sites": [["Ni", "2a", 0, 0, 0], ["Ni", "4g", 0.1419, 0.2716, 0], ["V", "4h", 0.1941, 0.8736, 0.5], ["Se", "4g", 0.0239, 0.8434, 0], ["Se", "4g", 0.2187, 0.9972, 0], ["Se", "4h", 0.0732, 0.3687, 0.5], ["Se", "4h", 0.2329, 0.7101, 0.5]], "relaxed_in": "r²SCAN", "starting_structure": "a guess, made by putting other elements into another crystal's structure, and relaxing or resizing it with learned potentials"}, "values": {"r²SCAN_gap_without_the_coupling_eV": 0.37, "r²SCAN_gap_with_the_coupling_eV": 0.35, "valence_top_at": "near k = (0.49, 0, 0.06)", "conduction_bottom_at": "Γ", "valence_spin_splitting_meV": 0, "valence_spin_splitting_coefficient_α_eV_Å": 0, "conduction_spin_splitting_meV": 0, "conduction_spin_splitting_coefficient_α_eV_Å": 0}, "ground_state": {"method": "r²SCAN", "program": "dft", "energy_above_hull_meV_per_atom": 0, "magnetic_order": "none"}, "notes_on_the_results": {"notes": ["Without the coupling, neither edge is a threefold level that lies clear of the other bands, so no split-off energy is given.", "The remaining notes are on the crystal's structure and ground state.", "In r²SCAN, a gap as narrow as this crystal's is often half the real one, or less."]}, "run_times": {"this_property": ["r²SCAN+SOC single point with band energies (26 atoms, 32 k-points, with a search for the band edges over many further k-points): 84 s on 16 vCPUs (Intel Xeon)."]}}